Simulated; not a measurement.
{"fragment": "CO", "formula": "CO", "covered_by": "Cl*, 8 in the cell, or 5.1 a nm²", "face": "PtSi(011)", "about": "Part of a network of reactions for the thermal atomic layer deposition of PtSi on itself. The slab was cut from the crystal at rev-vdW-DF2's lattice (a = 5.657, b = 3.626, c = 5.967 Å), and is 8.2 Å thick, with its lowest 50% of atoms held and Si outermost. In rev-vdW-DF2 it had the lowest surface energy of 37 endings of 9 low-index faces that aren't polar, each in its smallest cell, at chemical potentials midway between those of the film's equilibria with its two neighbouring solids. In rev-vdW-DF2's tests of this slab with Cl, CO and an adatom, a finer k-mesh than the energies' moved an energy of adsorption by up to 0.02 eV (1.4%), and more held layers by 0.11 eV (9.7%), where the percentages are of those energies' mean size.", "method": "Plane-wave PAW DFT in our DFT code. rev-vdW-DF2 made the structures and vibrations, from starts that learned potentials proposed, and r²SCAN+rVV10, optB88-vdW and RPBE are single points on those structures. optB88-vdW is close kin to rev-vdW-DF2, so their agreement shows little. RPBE has no dispersion, so it binds large fragments too weakly, to the slab and to each other. A star marks what is adsorbed. Energies are electronic, with no zero-point energy unless they say so. PET-MAD ran with D3 dispersion. The slab is Pt48Si48, with its lowest 48 atoms held, in a cell of 1.58 nm² by 25 Å, with a dipole correction. Its k-mesh is 2×2 shifted for structures and 2×2 shifted for energies, which are extrapolated from a Gaussian smearing of 0.2 eV. Each energy had a search for lower electronic states. rev-vdW-DF2's also tested for a magnet, and the other methods have spin only where it found one. In a bond or a structure the slab's atoms are marked (s) and the layer's (l), and z is from the slab's highest atom under the layer alone. Atoms count as bonded within 1.22 times the sum of their covalent radii plus 0.1 Å, and hollows of different stacking aren't told apart. Wavenumbers are with the slab held still, so by the reduced mass the stretch of a bond to one of its atoms is too low, by up to about half where that atom is much the lighter. The layer is held still too, so the stretch of a heavy atom's bond to one of its light atoms can be several times too low. The layer's copies are spectators, and whatever the equation names is added to them. Every structure has that same count, which stay whole on the slab but are arranged anew, and its energy is taken against the layer alone, as its own search arranged it, which needn't be the lowest way. What is added can squeeze the spectators into the rest of a small cell, which can cost more than on a wide face at this coverage. Only a metal atom that is added, bare or in a complex, may bond to spectators, and not if one of its ligands is their like. Any other bond to one counts as another species, and so as another step. Whether such a layer would form, or last at a process's temperature, isn't tested here.", "the_layer_alone_in_rev-vdW-DF2": {"copies_by_their_bonds": {"Cl to 1 Si": 8}}, "known_errors": ["Against 9 binding energies of H, O and small molecules on Ru, Rh and Ir, derived from measurements, the mean absolute error was 0.33 eV (29% of the mean size) in rev-vdW-DF2, 0.49 (43%) in r²SCAN+rVV10, 0.33 (29%) in optB88-vdW and 0.29 (25%) in RPBE. In rev-vdW-DF2, all of them were too strong. RPBE's error is mostly that of NH₃ and two alkanes, which it binds too weakly or not at all. In rev-vdW-DF2, 7 differences between them of over 0.2 eV (0.61 on average) were 25% off, and 100% had the right sign. So rev-vdW-DF2 missed our pass mark (0.2 eV and 25%, with differences under 50% off and 85% right in sign). Trends between faces are barely tested. No measured case had a halogen, a precursor or a large ligand, or was on Mo or a compound.", "That check is of clean faces. Among spectators only two values were checked, water's binding among O on Ru and CO's barrier to burning among O on Rh (with 0.44 of a layer, against the measured 0.5), and the mean absolute error was 0.18 eV (20% of the mean size) in rev-vdW-DF2, 0.33 (37%) in r²SCAN+rVV10, 0.18 (21%) in optB88-vdW and 0.27 (30%) in RPBE. These are too few for a pass.", "A lower arrangement may exist. A fragment that is no step's reactant has seldom had such a start.", "Of 161 random states and tops on covered faces, a search twice as long from another seed found one lower by over 0.1 eV for 29 (18%), by 1.12 eV at most, and only a higher one for 25. It found one for 1 of the 2 that had none.", "In 14 random cases with no spin in the narrower cells, VASP's r²SCAN+rVV10 gave the saddles' heights over their two ends within 0.008 eV of this program's on average (1.0% of their mean size), and 0.04 eV at worst."], "search": "The learned potential PET-MAD relaxed 64 starts, and then 32 changes to the lowest. Some were set aside, as it bonded to a spectator (6 starts). Another learned potential relaxed the lowest again. DFT relaxed 3 of the proposed structures.", "reaction": "CO(g) → CO*", "its_energy_eV": {"covered": {"rev-vdW-DF2": -0.49, "r²SCAN+rVV10": -0.57, "optB88-vdW": -0.46, "RPBE": 0.09, "range": "0.66 eV, 164% of their mean size (0.11 eV without RPBE)", "signs": "differ, but only by RPBE's"}, "clean": {"rev-vdW-DF2": -0.64, "r²SCAN+rVV10": -0.78, "optB88-vdW": -0.61, "RPBE": -0.34}}, "rise_from_the_clean_face_eV": {"rev-vdW-DF2": 0.15, "r²SCAN+rVV10": 0.22, "optB88-vdW": 0.15, "RPBE": 0.43, "range": "0.28 eV, 118% of their mean size (0.07 eV without RPBE)", "signs": "agree"}, "in_rev-vdW-DF2": {"bonded": "C to 1 Pt", "bonded_on_the_clean_face": "C to 1 Si", "bonds_to_the_slab_Å": {"C1–Pt(s)": [1.96]}, "own_bonds_Å": {"C1–O2": 1.14}, "bader_charge_e": -0.01, "bader_charges_e": {"C1": 1.06, "O2": -1.07}, "work_function_eV": {"the_layer_alone": 5.5, "with_it": 5.43}, "wavenumbers_cm-1": "73 136 353 379 392 2070", "to_the_nearest_spectators_Å": ["O2–Cl(l) 3.06", "C1–Cl(l) 3.14", "C1–Cl(l) 3.38"], "structure_Å": "C1 0.00 0.00 1.26; O2 -0.33 0.03 2.35; Pt(s) 0.68 -0.16 -0.57; Cl(l) -3.35 0.50 2.04; Cl(l) 2.72 1.29 2.16; Cl(l) 1.86 -2.72 2.00"}, "run_times": ["a search for a fragment's layers with the learned potential PET-MAD (120 atoms): 2,849 s on 16 vCPUs (AMD EPYC).", "anneals by molecular dynamics, and relaxations with a learned potential, and not DFT (104 atoms): 83 s on one shared H100.", "relaxations with a learned potential, and not DFT, 2 runs (104 to 106 atoms): 1 s each on one shared H100.", "rev-vdW-DF2 relaxation of a slab in our DFT code, 5 runs (104 to 106 atoms): 88 to 515 s each on 16 vCPUs (AMD EPYC, Intel Xeon).", "rev-vdW-DF2 single point on a slab in our DFT code, with a search for lower electronic states, 3 runs (104 to 106 atoms): 36 to 382 s each on 16 vCPUs (AMD EPYC).", "a search for a fragment's poses with the learned potential PET-MAD (98 atoms): 228 s on 16 vCPUs (AMD EPYC).", "a search for a fragment's poses among spectators with the learned potential PET-MAD (106 atoms): 333 s on 16 vCPUs (Intel Xeon).", "r²SCAN+rVV10 single point on a slab in our DFT code, with a search for lower electronic states, 2 runs (104 to 106 atoms): 208 to 220 s each on 16 vCPUs (AMD EPYC).", "optB88-vdW single point on a slab in our DFT code, with a search for lower electronic states, 2 runs (104 to 106 atoms): 60 to 138 s each on 16 vCPUs (AMD EPYC, Intel Xeon).", "RPBE single point on a slab in our DFT code, with a search for lower electronic states, 2 runs (104 to 106 atoms): 44 to 50 s each on 16 vCPUs (AMD EPYC).", "rev-vdW-DF2 force constants of an adsorbate by finite differences in our DFT code (106 atoms): 390 s on 16 vCPUs (Intel Xeon)."]}